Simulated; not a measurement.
{"material": "amorphous SiO₂/largely crystalline HfO₂ with an oxide layer of 75% Te and 25% Zr", "family": "dipole layers between amorphous silica and largely crystalline hafnia", "design": {"dopant": "Te", "codopant": "Zr", "share": 25}, "added_cations_1e14_per_cm2": {"Te": 5.44, "Zr": 1.81}, "method": "Learned potentials made this structure. NEP89 quenched the two films, and PET-MAD relaxed them, and then, with every mass set to 25 u, melted the middle of the stack at 5000 K, held it at 3200 K for 4.5 ps, cooled it to 1400 K in 9 ps and then to 100 K, and relaxed it. r²SCAN at 500 eV (PAW, Γ point, dipole correction) then relaxed it for up to 12 steps, towards 0.12 eV/Å. Atoms tagged 0 stayed where the potentials put them, and those tagged 2 moved as one body. The undoped stacks' and crystalline oxides' values were calculated beforehand in the DFT code, with the same PAW files. A threshold shift is the vacuum step of a blank, which is the same stack with a layer of HfO₂, less this stack's.", "check_against_measurements": "This method missed its check: for six elements, differences between mean shifts were 0.32 V off, where 0.25 was allowed and predicting no change gives 0.44. That supports a large change's direction, and not its size. The other quantities are unchecked. No measured shift was compared for Te. No measured shift was compared for Zr.", "limits": "There is no silicon channel, gate metal or fixed charge, and the layer was put at the interface by hand. The potentials have no explicit long-range electrostatics. PET-MAD's energies favour large dipoles more than r²SCAN's do, so it probably exaggerates differences between layers. The slab's free faces can set its gap. The melt's height is fixed by an assumed volume for each oxide, which the added thickness mostly repeats.", "note": "This is one small glass. Its step scatters from glass to glass by 0.6 to 1.2 V, depending on the layer, so only the mean of many is a prediction. A state's shares are as the DFT code divides it among the atoms, and another division would give other shares.", "zero_of_the_shifts": "The blank only adds HfO₂ to HfO₂, which should shift nothing, yet its vacuum step lies 0.26 ± 0.05 V from that of the stack with no layer, for an unknown cause. So the zero of these shifts is unsure by about that much, and those from the blank were mostly more negative than the measured ones.", "threshold_shift_of_all_cells_V": {"mean": -0.697, "standard_error": 0.067, "cells": 126, "mean_from_the_stack_with_no_layer": -0.439}, "r2SCAN": {"vacuum_step_hafnia_less_silica_eV": 0.417, "slab_gap_eV": 2.808, "highest_filled_state_shares": {"O": 0.94, "Si": 0.0, "Hf": 0.06, "Te": 0.0, "Zr": 0.0}, "lowest_empty_state_shares": {"O": 0.43, "Si": 0.0, "Hf": 0.05, "Te": 0.5, "Zr": 0.02}, "threshold_shift_V": -1.213, "largest_force_left_eV_per_angstrom": 0.077, "dopants": {"Te": {"effective_coordination_number": 3.05, "oxygen_bond_angstrom": 1.891, "share_of_its_oxygens_on_Si": 0.11, "share_of_its_oxygens_on_Hf": 0.63}, "Zr": {"effective_coordination_number": 5.8, "oxygen_bond_angstrom": 2.114, "share_of_its_oxygens_on_Si": 0.08, "share_of_its_oxygens_on_Hf": 0.5}}, "Si_O_Si_bridges": 45, "oxygens_on_one_Si": 6, "O_O_bonds": 0}, "structure_from_the_learned_potentials": {"cell_angstrom": [10.5, 10.5, 30.0], "elements": "O Si O O Si O O O Si O O O Si Si O O Si O O Si Si Si O O O O O O O Si Si O O Si O Si Si O Si O O O O O O O Si O O Si O Si O Si O Si O O O Si O O O Si O O Si Si O O O O O O Hf O O Hf O Hf O Hf O O Hf O O O O O O Hf O O Hf Hf O O Hf O Hf O O O O O O Hf Hf Hf O Hf O Hf Hf O Hf O O O O Hf O O O Hf Hf O O Hf O O O Hf O O Hf O O O Hf O O O Te Te Zr O O O O O Te O O O O O O O O Te O Te Te O Zr O", "tags": "111010011110011110000000011011011100110100001000111110100110100100001011222122221211212122112121111122112111112221121122112212211222121112221221111111111111111111111111", "positions_angstrom": [[9.923, 6.21, 12.106], [8.899, 10.144, 11.838], [6.004, 6.212, 9.199], [5.727, 4.44, 7.401], [2.828, 8.107, 11.107], [9.86, 3.636, 6.002], [4.069, 10.345, 7.74], [8.071, 7.657, 10.624], [0.558, 1.878, 11.912], [6.687, 3.744, 9.628], [7.497, 6.779, 13.006], [3.89, 1.062, 5.398], [5.192, 7.603, 6.186], [6.169, 0.95, 11.118], [0.84, 5.042, 10.208], [3.234, 5.703, 9.163], [1.666, 6.14, 9.333], [2.062, 2.992, 5.75], [9.553, 6.292, 6.16], [6.739, 4.906, 8.559], [4.602, 10.347, 6.195], [10.162, 10.208, 6.628], [0.714, 2.523, 7.938], [4.682, 3.587, 5.314], [3.867, 2.398, 7.656], [9.173, 8.792, 12.712], [7.321, 0.267, 17.156], [0.279, 1.008, 5.83], [8.84, 2.164, 9.301], [8.566, 8.686, 9.453], [3.622, 2.554, 6.037], [7.335, 8.653, 15.29], [4.756, 0.919, 11.965], [8.686, 7.317, 12.106], [6.201, 0.14, 6.363], [4.479, 6.776, 9.029], [1.637, 4.97, 17.38], [0.62, 1.618, 10.333], [4.22, 1.172, 8.682], [3.164, 1.267, 9.902], [7.399, 4.626, 5.426], [4.439, 8.884, 5.488], [8.222, 4.952, 7.873], [5.248, 6.187, 5.391], [5.666, 1.022, 9.54], [1.017, 6.368, 7.867], [5.783, 4.693, 5.809], [9.318, 7.638, 8.495], [2.497, 7.379, 12.529], [10.278, 4.775, 11.408], [2.775, 9.677, 11.408], [3.204, 0.72, 11.431], [2.085, 1.473, 12.375], [8.778, 4.847, 6.326], [7.24, 10.313, 11.672], [7.301, 9.563, 6.865], [8.658, 9.953, 6.087], [0.337, 3.466, 12.275], [4.223, 7.791, 10.299], [10.303, 7.266, 7.251], [7.139, 2.226, 11.46], [10.142, 0.188, 8.182], [4.367, 7.405, 7.556], [7.946, 3.05, 10.319], [7.586, 9.566, 8.468], [0.325, 8.695, 6.597], [10.347, 1.604, 8.949], [0.586, 2.57, 6.322], [8.838, 4.235, 10.92], [6.732, 8.081, 6.463], [9.398, 9.79, 10.336], [1.645, 7.575, 10.12], [8.774, 9.378, 22.672], [5.274, 6.655, 22.871], [1.775, 8.129, 24.257], [4.984, 10.193, 18.806], [3.516, 1.733, 24.681], [0.021, 0.293, 23.151], [5.267, 4.126, 22.674], [0.021, 5.542, 23.158], [3.183, 5.172, 17.016], [5.276, 8.128, 24.261], [3.538, 5.088, 21.073], [3.419, 1.505, 17.126], [7.022, 0.291, 23.158], [3.488, 7.978, 20.631], [7.02, 1.731, 24.686], [4.794, 5.789, 13.402], [0.024, 9.424, 24.624], [1.772, 6.654, 22.869], [0.74, 0.757, 16.675], [8.836, 3.762, 20.61], [1.771, 1.405, 22.865], [7.251, 6.091, 17.241], [8.768, 2.878, 24.262], [1.8, 8.995, 20.536], [3.517, 0.01, 20.966], [5.538, 7.791, 18.727], [0.074, 1.24, 19.465], [3.571, 2.639, 20.812], [1.768, 2.877, 24.258], [7.027, 9.424, 24.634], [7.099, 2.738, 20.704], [8.8, 4.998, 18.913], [3.524, 6.985, 24.681], [5.447, 5.061, 18.931], [5.095, 6.93, 16.194], [5.239, 3.828, 20.552], [1.283, 9.216, 17.142], [5.196, 5.016, 16.919], [0.021, 1.73, 24.682], [3.522, 5.542, 23.156], [8.773, 6.655, 22.87], [3.512, 1.266, 19.284], [1.903, 3.838, 20.637], [8.771, 1.408, 22.869], [10.498, 6.504, 19.295], [4.521, 8.458, 14.068], [3.526, 9.427, 24.632], [0.025, 6.982, 24.685], [1.706, 8.879, 15.016], [8.772, 9.032, 20.584], [5.279, 9.376, 22.676], [5.272, 1.404, 22.872], [7.076, 5.254, 21.007], [8.775, 8.129, 24.259], [7.021, 5.54, 23.159], [10.444, 5.272, 20.99], [1.774, 2.36, 19.139], [3.521, 0.291, 23.155], [7.012, 4.173, 24.636], [1.778, 9.376, 22.671], [9.805, 0.906, 12.423], [5.268, 2.879, 24.26], [8.743, 7.54, 19.118], [0.048, 7.938, 20.852], [5.139, 9.025, 20.579], [8.763, 4.128, 22.677], [7.026, 6.981, 24.686], [1.769, 4.126, 22.675], [7.018, 6.486, 19.397], [0.014, 4.173, 24.632], [3.517, 4.176, 24.632], [6.95, 0.031, 20.854], [2.04, 1.969, 15.99], [8.364, 4.563, 17.019], [7.158, 1.259, 19.178], [8.922, 2.393, 18.924], [6.708, 5.108, 15.023], [4.548, 3.645, 15.333], [9.765, 8.99, 16.747], [1.278, 7.94, 18.697], [5.552, 4.133, 13.838], [6.858, 3.479, 17.201], [3.278, 8.758, 17.103], [0.128, 0.001, 21.059], [1.147, 3.521, 16.693], [1.731, 10.348, 18.923], [0.405, 5.988, 17.121], [0.031, 2.69, 20.914], [6.928, 7.972, 20.821], [5.119, 8.905, 17.233], [5.296, 2.242, 19.079], [8.491, 10.056, 15.871], [2.886, 7.534, 14.421], [1.537, 4.993, 19.019], [6.177, 7.225, 14.429], [8.955, 10.401, 19.169]]}, "structure_after_r2SCAN": {"cell_angstrom": [10.5, 10.5, 30.0], "elements": "O Si O O Si O O O Si O O O Si Si O O Si O O Si Si Si O O O O O O O Si Si O O Si O Si Si O Si O O O O O O O Si O O Si O Si O Si O Si O O O Si O O O Si O O Si Si O O O O O O Hf O O Hf O Hf O Hf O O Hf O O O O O O Hf O O Hf Hf O O Hf O Hf O O O O O O Hf Hf Hf O Hf O Hf Hf O Hf O O O O Hf O O O Hf Hf O O Hf O O O Hf O O Hf O O O Hf O O O Te Te Zr O O O O O Te O O O O O O O O Te O Te Te O Zr O", "tags": "111010011110011110000000011011011100110100001000111110100110100100001011222122221211212122112121111122112111112221121122112212211222121112221221111111111111111111111111", "positions_angstrom": [[9.912, 6.188, 12.076], [8.881, 10.091, 11.847], [6.006, 6.213, 9.18], [5.727, 4.44, 7.401], [2.896, 8.039, 11.174], [9.86, 3.636, 6.002], [4.069, 10.345, 7.74], [8.039, 7.625, 10.601], [0.544, 1.847, 11.921], [6.677, 3.732, 9.61], [7.449, 6.611, 12.926], [3.89, 1.062, 5.398], [5.192, 7.603, 6.186], [6.17, 0.921, 11.086], [0.835, 5.014, 10.19], [3.235, 5.705, 9.154], [1.667, 6.133, 9.349], [2.062, 2.992, 5.75], [9.553, 6.292, 6.16], [6.739, 4.906, 8.559], [4.602, 10.347, 6.195], [10.162, 10.208, 6.628], [0.714, 2.523, 7.938], [4.682, 3.587, 5.314], [3.867, 2.398, 7.656], [9.094, 8.725, 12.715], [7.603, -1.005, 17.566], [0.279, 1.008, 5.83], [8.828, 2.15, 9.254], [8.552, 8.668, 9.46], [3.622, 2.554, 6.037], [7.694, 7.501, 15.642], [4.757, 0.883, 11.936], [8.625, 7.249, 12.091], [6.201, 0.14, 6.363], [4.479, 6.776, 9.029], [1.895, 3.732, 17.734], [0.602, 1.612, 10.336], [4.22, 1.172, 8.682], [3.15, 1.186, 9.893], [7.399, 4.626, 5.426], [4.439, 8.884, 5.488], [8.222, 4.952, 7.873], [5.248, 6.187, 5.391], [5.666, 1.036, 9.513], [1.017, 6.368, 7.867], [5.783, 4.693, 5.809], [9.318, 7.638, 8.495], [2.779, 7.237, 12.576], [10.27, 4.751, 11.394], [2.794, 9.611, 11.488], [3.194, 0.663, 11.432], [2.072, 1.43, 12.36], [8.778, 4.847, 6.326], [7.233, 10.289, 11.634], [7.301, 9.563, 6.865], [8.658, 9.953, 6.087], [0.316, 3.44, 12.264], [4.251, 7.803, 10.28], [10.303, 7.266, 7.251], [7.152, 2.193, 11.417], [10.142, 0.188, 8.182], [4.367, 7.405, 7.556], [7.943, 3.036, 10.282], [7.586, 9.566, 8.468], [0.325, 8.695, 6.597], [10.347, 1.604, 8.949], [0.586, 2.57, 6.322], [8.845, 4.216, 10.866], [6.732, 8.081, 6.463], [9.401, 9.749, 10.347], [1.675, 7.524, 10.211], [9.055, 8.007, 23.028], [5.556, 5.284, 23.228], [2.057, 6.758, 24.613], [5.245, 8.862, 19.177], [3.798, 0.362, 25.037], [0.303, -1.079, 23.507], [5.549, 2.754, 23.031], [0.303, 4.17, 23.514], [3.43, 4.019, 17.384], [5.558, 6.757, 24.618], [3.824, 3.745, 21.402], [3.67, 0.203, 17.456], [7.304, -1.08, 23.514], [3.749, 6.636, 20.989], [7.302, 0.359, 25.042], [5.025, 4.915, 13.57], [0.306, 8.053, 24.98], [2.054, 5.283, 23.226], [0.929, -0.428, 17.223], [9.1, 2.438, 20.953], [2.053, 0.034, 23.221], [7.526, 4.911, 17.538], [9.05, 1.506, 24.618], [2.068, 7.673, 20.917], [3.804, -1.326, 21.324], [5.763, 6.448, 19.012], [0.347, -0.055, 19.811], [3.864, 1.304, 21.165], [2.05, 1.506, 24.615], [7.309, 8.053, 24.991], [7.375, 1.387, 21.097], [9.014, 3.69, 19.214], [3.806, 5.614, 25.037], [5.754, 3.744, 19.26], [5.394, 5.778, 16.413], [5.53, 2.5, 20.898], [1.575, 7.977, 17.576], [5.422, 3.934, 17.269], [0.302, 0.359, 25.038], [3.804, 4.17, 23.512], [9.055, 5.284, 23.226], [3.812, -0.044, 19.65], [2.191, 2.517, 20.987], [9.053, 0.037, 23.225], [10.758, 5.193, 19.668], [4.79, 7.572, 14.444], [3.808, 8.056, 24.989], [0.307, 5.611, 25.042], [2.039, 8.07, 15.335], [9.05, 7.7, 20.948], [5.561, 8.004, 23.032], [5.554, 0.033, 23.228], [7.364, 3.916, 21.34], [9.057, 6.757, 24.615], [7.303, 4.169, 23.516], [10.696, 3.93, 21.331], [2.07, 1.054, 19.489], [3.803, -1.08, 23.511], [7.294, 2.802, 24.992], [2.06, 8.005, 23.028], [9.801, 0.852, 12.421], [5.55, 1.508, 24.617], [9.018, 6.224, 19.483], [0.327, 6.593, 21.226], [5.387, 7.677, 20.942], [9.044, 2.756, 23.034], [7.308, 5.61, 25.043], [2.05, 2.755, 23.032], [7.285, 5.177, 19.745], [0.296, 2.802, 24.988], [3.799, 2.805, 24.989], [7.24, -1.33, 21.231], [2.239, 0.657, 16.397], [8.627, 3.401, 17.288], [7.436, -0.093, 19.597], [9.166, 1.077, 19.283], [7.236, 4.271, 14.804], [4.947, 2.83, 15.538], [10.072, 7.741, 17.07], [1.521, 6.656, 19.056], [5.842, 3.281, 13.981], [7.076, 2.395, 17.221], [3.525, 7.447, 17.433], [0.426, -1.336, 21.396], [1.468, 2.288, 17.008], [2.051, 9.041, 19.293], [0.642, 4.722, 17.482], [0.301, 1.361, 21.253], [7.177, 6.632, 21.151], [5.363, 7.62, 17.566], [5.601, 0.935, 19.411], [8.812, 8.883, 16.286], [3.082, 6.81, 14.446], [1.789, 3.684, 19.365], [6.452, 6.273, 14.618], [9.244, 9.074, 19.541]]}, "run_times": ["melt and quench of 2 cells with the learned potential PET-MAD, 64 runs (168 atoms): 2,189 to 7,628 s each on 4 vCPUs (AMD EPYC, Intel Xeon).", "r²SCAN relaxation, 128 runs (168 atoms): 124 to 956 s each on 16 vCPUs (AMD EPYC, Intel Xeon).", "HSE06 single point, 3 runs (168 atoms): 392 to 545 s each on 16 vCPUs (AMD EPYC)."]}